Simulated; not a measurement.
{"formula": "Y2Cu2GeSi", "space_group": "P-6m2", "property": "Bader charges", "method": {"name": "r²SCAN, with Bader's analysis of the density", "program": "our DFT code", "known_error": "In our tests on over 100 crystals, our DFT code's and VASP's mean charges of an element differed by 0.01 e in the median, and by about 0.3 e at most, in perchlorates, where our DFT code's match a calculation with all the electrons."}, "notes": ["Sites are numbered by element in the order of the structure's list, and are given only where an element's atoms differ by 0.05 e or more.", "A Bader charge is not an oxidation state: in a salt it's usually smaller, and in an alloy it also counts how the atoms share the space.", "Our own script averages the atoms' charges, and gives any maximum of the density on a bond between two like atoms of a non-metal or metalloid to those atoms.", "Electrons between the atoms, as in an electride, count as an atom's unless the density has a maximum there."], "structure": {"cell": {"a": 4.142, "c": 7.619}, "sites": [["Y", "2g", 0, 0, 0.2485], ["Cu", "1c", "1/3", "2/3", 0], ["Cu", "1f", "2/3", "1/3", 0.5], ["Ge", "1d", "1/3", "2/3", 0.5], ["Si", "1e", "2/3", "1/3", 0]], "relaxed_in": "r²SCAN", "starting_structure": "a calculated one from the Open Quantum Materials Database"}, "values": {"mean_charges_e": {"Y": 1.74, "Cu": -0.56, "Ge": -1.21, "Si": -1.15}, "charges_of_unlike_sites_e": {"Cu1": -0.62, "Cu2": -0.51}, "mean_basin_volumes_Å3": {"Y": 15.4, "Cu": 17.2, "Ge": 24.3, "Si": 23.8}}, "ground_state": {"method": "r²SCAN", "program": "our DFT code", "energy_above_hull_meV_per_atom": 2, "magnetic_order": "none"}, "run_times": {"this_property": ["Our DFT code, r²SCAN single point with Bader charges (6 atoms, 1,008 k-points): 21 s on 4 vCPUs (AMD EPYC)."]}}